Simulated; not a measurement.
{"formula": "TiIr2Ga2", "space_group": "Pmmn", "property": "electric field gradients and quadrupole couplings", "method": {"name": "r²SCAN", "program": "dft", "known_error": "These runs use's own PAW data, which differ from the ground state's."}, "notes": ["The gradients are for atoms at rest. Vzz is the tensor's principal value of largest size. A coupling is the size of eQVzz/h, for the isotope's tabulated quadrupole moment Q (Stone, IAEA, INDC(NDS)-0833, 2021). A site's number counts its element's sites in the structure's order.", "Spin–orbit coupling is left out, which can move the gradients at and beside Ir. In our tests it moved some heavy elements' by next to nothing, and Bi's in Bi₂Se₃ by over half."], "caution": "Some of these results are doubtful; see the notes after them.", "values": {"sites": {"Ti": {"Vzz_1e21_V_per_m2": 3.87, "asymmetry": 0.54, "isotope": "49Ti", "quadrupole_coupling_size_MHz": 23.1, "highest_NQR_line_MHz": 4.81}, "Ir1": {"Vzz_1e21_V_per_m2": -3.88, "asymmetry": 0.14, "Vzz_axis": "along c", "isotope": "191Ir", "quadrupole_coupling_size_MHz": 76.6, "highest_NQR_line_MHz": 38.4}, "Ir2": {"Vzz_1e21_V_per_m2": -3.7, "asymmetry": 0.4, "Vzz_axis": "along b", "isotope": "191Ir", "quadrupole_coupling_size_MHz": 73.1, "highest_NQR_line_MHz": 37.5}, "Ga1": {"Vzz_1e21_V_per_m2": -2.35, "asymmetry": 0.84, "isotope": "69Ga", "quadrupole_coupling_size_MHz": 9.73, "highest_NQR_line_MHz": 5.4}, "Ga2": {"Vzz_1e21_V_per_m2": -4.99, "asymmetry": 0.34, "isotope": "69Ga", "quadrupole_coupling_size_MHz": 20.6, "highest_NQR_line_MHz": 10.5}}}, "structure": {"origin_choice": 2, "cell": {"a": 4.083, "b": 4.204, "c": 9.335}, "sites": [["Ti", "2a", 0.25, 0.25, 0.1792], ["Ir", "2b", 0.25, 0.75, 0.3356], ["Ir", "2b", 0.25, 0.75, 0.9957], ["Ga", "2a", 0.25, 0.25, 0.4958], ["Ga", "2a", 0.25, 0.25, 0.8242]], "relaxed_in": "r²SCAN", "starting_structure": "a calculated one from the Alexandria database"}, "ground_state": {"method": "r²SCAN", "program": "dft", "energy_above_hull_meV_per_atom": 72, "magnetic_order": "none"}, "notes_on_the_results": {"notes": ["By Löwdin's projections in the DFT code, Ir1's d orbitals hold 8.12 electrons, and dxy + dx²−y² − (dxz + dyz)/2 − dz² is +0.07, with z along the axis of Vzz; Ir2's d orbitals hold 8.02 electrons, and dxy + dx²−y² − (dxz + dyz)/2 − dz² is +0.03, with z along the axis of Vzz. These counts move charge from anions to cations, so they compare only between sites with like neighbours, and to about 0.03 electron. A positive imbalance makes Vzz more positive, but uneven p orbitals, which aren't counted, often outweigh it.", "The gradient at Ir1 and Ir2 is less sure than the known error says.", "At Ti, Ga1 and Ga2, a coarser mesh of k-points may change the gradient by up to a quarter, or by 0.04 × 10²¹ V/m² where it is small.", "Where the asymmetry is near 1, Vzz's sign and axis say little."]}, "run_times": {"this_property": ["r²SCAN single point with electric field gradients (10 atoms, 2,352 k-points): 84 s on 4 vCPUs (Intel Xeon).", "r²SCAN single point with electric field gradients on a coarser k-mesh as a check (10 atoms, 1,200 k-points): 1.7 min on 4 vCPUs (Intel Xeon).", "r²SCAN single point (10 atoms, 576 k-points): 27 s on 4 vCPUs (AMD EPYC).", "Together these used 14 vCPU-minutes."]}}